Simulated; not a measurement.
{"material": "amorphous Al₆₁Ta₂₈Si₁₁ oxide", "family": "silicate, aluminate and oxynitride glasses", "design": {"Al": 61, "Mg": 0, "Sr": 0, "La": 0, "Y": 0, "Sc": 0, "Ta": 28, "Ti": 0, "nitrogen": 0}, "nominal_atomic_percent": {"Al": 21.52, "Ta": 9.88, "Si": 3.88, "O": 64.73}, "method": "A learned potential (a NEP fitted to r²SCAN) cooled 16 melts of about 400 atoms from 3282 K at 7 K/ps in LAMMPS. Anions were kept from pairing in the melts, and any percentage of N in the name is of the anions. The densities and neighbours are the potential's, at 300 K, over the 16 that stayed amorphous. The mean coordination counts the anions around a cation, which lie within 2.4 Å of Al, 2.1 Å of Si and 2.6 Å of Ta. The neighbours are counted in the same way. The rest are means over small cells, which the potential quenched faster. r²SCAN in the DFT code relaxed the atoms without spin, in a cell whose volume the potential had set, and HSE06 was run on the result. A gap lies between a cell's highest filled and lowest empty levels at Γ, so tail and defect states count. The formation energy is from the elements' crystals and O₂ and N₂ molecules, with no correction. The quench is many orders of magnitude faster than any real melt's, and the glass has no hydrogen or pores, so a deposited film may be denser or lighter. This composition may crystallise or unmix when it is really melted.", "check_against_measurements": {"summary": "This method's density was compared with 56 measurements on bulk silicate, aluminate and oxynitride glasses, of which 23 were new after the potential's last refit. It was 4% low on average and 11% low at worst, in the only glass with Ta, and a change between two glasses was off by 3.7% (root mean square). Only one glass had Ti, and every one with nitrogen also had Mg, Sr, Sc, Y or La. The number density is the same quantity over the known mean mass, so it has the same errors. No deposited film was compared, and nor was any gap, formation energy or coordination number.", "properties": {"density": {"bar": "met", "least_change_taken_as_resolved": "8%"}, "number density": {"bar": "met", "least_change_taken_as_resolved": "8%"}}}, "density_g_per_cm3": {"mean": 4.408, "standard_error": 0.022}, "atoms_per_nm3": {"mean": 75.563, "standard_error": 0.35}, "mean_coordination": {"mean": 4.67, "standard_error": 0.016}, "formation_energy_ev_per_atom": {"mean": -3.036, "standard_error": 0.005}, "r2scan_gap_ev": {"mean": 3.85, "standard_error": 0.17}, "hse06_gap_ev": {"mean": 5.009, "standard_error": 0.169}, "each_glass_density_g_per_cm3": [4.5, 4.5, 4.444, 4.272, 4.466, 4.378, 4.298, 4.414, 4.471, 4.429, 4.447, 4.493, 4.427, 4.209, 4.329, 4.451], "neighbours": {"Al": {"O": {"number": 4.432, "distance_angstrom": 1.819}}, "Si": {"O": {"number": 4.012, "distance_angstrom": 1.635}}, "Ta": {"O": {"number": 5.445, "distance_angstrom": 1.988}}}, "small_cells": {"asked": 6, "relaxed": 6, "with_hse06": 6, "whose_relaxation_ended_early": 0, "with_crystalline_order": 0}, "run_times": ["a learned potential's quench at 7 K/ps in LAMMPS, 4 melts to a run, 4 runs (397 to 402 atoms): 2,903 to 4,161 s each on 4 vCPUs (AMD EPYC).", "a learned potential's quench of 6 small cells in LAMMPS (82 atoms): 172 s on 4 vCPUs (Intel Xeon).", "r²SCAN relaxation, 6 runs (77 to 82 atoms): 26 to 54 s each on 16 vCPUs (AMD EPYC).", "r²SCAN single point, 6 runs (77 to 82 atoms): 6 to 12 s each on 16 vCPUs (AMD EPYC, Intel Xeon).", "HSE06 single point, 6 runs (77 to 82 atoms): 14 to 49 s each on 16 vCPUs (AMD EPYC, Intel Xeon)."]}